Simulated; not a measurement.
{"step": "Ru(cyclo[C(C(CH3)2)CHCHC(CH3)CHCH])(tmm)* → Ru(tmm)* + cyclo[C(C(CH3)2)CHCHC(CH3)CHCH]*", "abbreviations": {"tmm": "trimethylenemethane, C4H6"}, "face": "Ru(0001)", "about": "Part of a network of reactions for the thermal atomic layer deposition of Ru on itself. The slab was cut from the crystal at rev-vdW-DF2's lattice (a = 2.711, c = 4.276 Å), and is 6.4 Å thick, with its lowest 50% of atoms held. In rev-vdW-DF2's tests of this slab with Cl, CO and an adatom, a finer k-mesh than the energies' moved an energy of adsorption by up to 0.01 eV (0.5%), a wider cell (where the site was the same) by 0.01 eV (0.6%), and more held layers by 0.07 eV (3.3%), where the percentages are of those energies' mean size.", "method": "Plane-wave PAW DFT in our DFT code. rev-vdW-DF2 made the structures and vibrations, from starts that learned potentials proposed, and r²SCAN+rVV10, optB88-vdW and RPBE are single points on those structures. optB88-vdW is close kin to rev-vdW-DF2, so their agreement shows little, and RPBE has no dispersion, so it binds large fragments too weakly. A star marks what is adsorbed. Each fragment is alone in its cell on a clean face, where a film that grows is crowded and rough. Energies are electronic, with no zero-point energy unless they say so. The slab is Ru100, with its lowest 50 atoms held, in a cell of 1.59 nm² by 25 Å, with a dipole correction. Its k-mesh is 2×2 shifted for structures and 3×3 shifted for energies, which are extrapolated from a Gaussian smearing of 0.2 eV. Each energy had a search for lower electronic states. rev-vdW-DF2's also tested for a magnet, and the other methods have spin only where it found one. Wavenumbers are with the slab held still, so by the reduced mass the stretch of a bond to one of its atoms is too low, by up to about half where that atom is much the lighter. Reactants and products are each at their lowest found, and apart, from runs that aren't among those timed here. Atoms count as bonded within 1.22 times the sum of their covalent radii plus 0.1 Å, and hollows of different stacking aren't told apart.", "search": "The learned potential PET-MAD began 32 scans, and refined the lowest, which it also tried at 24 other places. Another learned potential climbed from 32 copies of the lowest tops. DFT tried 2 of the lowest paths, and a lower one may exist. Moves between sites and conformers are taken to be faster than the step. One calculator jumped between all these structures, which is the likely cause of any warning on its trajectory's energy.", "known_errors": ["Against 15 barriers of small molecules on Ru, Rh, Ir and NiAl, derived from measurements (three are those of functionals that match molecular beams, one of them RPBE), the mean absolute error was 0.41 eV (46% of the mean size) in rev-vdW-DF2, 0.50 (55%) in r²SCAN+rVV10, 0.35 (39%) in optB88-vdW and 0.16 (18%) in RPBE. On average rev-vdW-DF2 put the 7 from the gas 0.56 eV (77%) too low, the 5 splittings on the surface 0.29 eV (31%) too low and the 3 recombinations 0.28 eV (22%) too high. In rev-vdW-DF2, 29 differences between them of over 0.2 eV (0.87 on average) were 58% off, and 86% had the right sign. So rev-vdW-DF2 missed our pass mark (0.2 eV and 25%, with differences under 50% off and 85% right in sign). RPBE met it. Trends between faces are barely tested. No measured case had a halogen, a precursor or a large ligand, or was on Mo or a silicide.", "In all 26 whole reactions that were checked against tabulated enthalpies (of metal halides, carbonyls and RuO₄), all four methods put the way from the gaseous precursor to the film too far uphill, by a mean 1.6 to 1.9 eV a molecule (47% to 57% of the mean size). Their spread doesn't show this error, and how it's shared among the steps is unknown.", "A random 162 steps were searched again on PET-MAD alone, about three times as hard and from another seed. In rev-vdW-DF2 its top was over 0.1 eV lower (about 14% of a typical barrier) in 24, and that much higher in 11. Only 10 of the lower ones were converged saddles that lead to the products, and those were at most 0.5 eV lower.", "As a test of the program alone, VASP made r²SCAN+rVV10 single points on the same structures for 1099 steps of smaller fragments without spin. Its barriers differed from our DFT code's by a mean 0.004 eV (0.6% of their mean size), and by at most 0.03."], "outcome": "The top is a saddle that was converged on DFT's forces, with a negative curvature along its mode. DFT relaxations from its two sides gave the structures before and after it. Those could stop at 0.05 eV/Å, so either may be a shelf and no true minimum.", "top_above_the_reactants_eV": {"rev-vdW-DF2": 0.81, "r²SCAN+rVV10": 0.84, "optB88-vdW": 0.8, "RPBE": 1.05, "range": "0.25 eV, 29% of their mean size (0.04 eV without RPBE)"}, "reaction_energy_eV": {"rev-vdW-DF2": -0.51, "r²SCAN+rVV10": -0.62, "optB88-vdW": -0.39, "RPBE": -0.25, "range": "0.37 eV, 84% of their mean size (0.23 eV without RPBE)", "signs": "agree"}, "rates": {"about": "By transition-state theory, at kT/h over the highest in free energy of the top and the two sides, with no tunnelling, diffusion or count of equivalent paths. Where two fragments meet, a constant is per site, and is to be multiplied by both coverages. The adsorbate's atoms vibrate harmonically on a rigid slab, with imaginary modes and those under 50 cm⁻¹ raised to that, which understates the entropy of what is loosely bound.", "°C": [200, 300, 400], "forward": {"rev-vdW-DF2_zero_point_change_to_the_top_eV": -0.04, "rev-vdW-DF2_prefactor_over_the_top_at_300_°C_per_s": "1.3e+12", "log10_rate_constant_per_s": {"rev-vdW-DF2": [4.0, 5.4, 6.4], "r²SCAN+rVV10": [3.7, 5.1, 6.2], "optB88-vdW": [4.0, 5.4, 6.4], "RPBE": [1.4, 3.3, 4.6], "range": [2.6, 2.1, 1.8], "range_without_RPBE": [0.3, 0.3, 0.2]}}, "backward": {"rev-vdW-DF2_zero_point_change_to_the_top_eV": 0.02, "rev-vdW-DF2_prefactor_over_the_top_at_300_°C_per_s": "3.7e+12", "log10_rate_constant_per_s": {"rev-vdW-DF2": [-1.7, 0.8, 2.6], "r²SCAN+rVV10": [-3.1, -0.4, 1.6], "optB88-vdW": [-0.3, 1.9, 3.5], "RPBE": [-1.4, 1.0, 2.7], "range": [2.8, 2.3, 1.9], "range_without_RPBE": [2.8, 2.3, 1.9]}}}, "in_rev-vdW-DF2": {"apart": {"Ru(cyclo[C(C(CH3)2)CHCHC(CH3)CHCH])(tmm)*": "Ru to 4 Ru; C to 1 Ru (×8)", "Ru(tmm)*": "Ru to 4 Ru; C to 1 Ru; C to 3 Ru; C to 2 Ru", "cyclo[C(C(CH3)2)CHCHC(CH3)CHCH]*": "C to 1 Ru (×6)"}, "along_the_path": {"before": {"eV_against_the_top_on_the_structures_mesh": -0.51, "parting_Ru1–C31_Å": 2.35, "bonded": "Ru to 4 Ru; C to 2 Ru (×2); C to 1 Ru (×7)"}, "top": {"eV_against_the_top_on_the_structures_mesh": 0.0, "parting_Ru1–C31_Å": 3.4, "bonded": "Ru to 3 Ru; C to 1 Ru (×7); C to 2 Ru; H to 1 Ru"}, "after": {"eV_against_the_top_on_the_structures_mesh": -0.89, "parting_Ru1–C31_Å": 4.25, "bonded": "Ru to 4 Ru; C to 1 Ru (×8); C to 2 Ru; H to 1 Ru"}}, "at_the_top": {"bonds_to_the_slab_Å": {"Ru1–Ru(s)": [2.27, 2.54, 2.76], "C2–Ru(s)": [2.17], "C9–Ru(s)": [2.24, 2.29], "H11–Ru(s)": [1.94], "C16–Ru(s)": [2.18], "C17–Ru(s)": [2.45], "C19–Ru(s)": [2.14], "C22–Ru(s)": [2.22], "C31–Ru(s)": [2.16], "C33–Ru(s)": [2.51]}, "own_bonds_Å": {"C2–C5": 1.44, "Ru1–C6": 2.06, "C5–C6": 1.48, "C5–C9": 1.45, "C9–H11": 1.16, "C12–C16": 1.51, "C16–C17": 1.45, "C17–C19": 1.45, "C19–C21": 1.46, "C21–C22": 1.47, "C22–C23": 1.52, "C22–C27": 1.52, "C21–C31": 1.46, "C16–C33": 1.43, "C31–C33": 1.45}, "bader_charge_e": -0.96, "bader_charges_e": {"Ru1": 0.13, "C2": -0.16, "C5": -0.04, "C6": -0.18, "C9": -0.24, "C12": 0.03, "C16": -0.07, "C17": -0.14, "C19": -0.12, "C21": -0.07, "C22": -0.09, "C23": 0.02, "C27": 0.02, "C31": -0.13, "C33": -0.12}, "work_function_eV": {"clean": 5.29, "with_it": 4.01}, "d_band_centre_of_the_bonded_atoms_when_clean_eV": -1.46, "largest_move_of_a_slab_atom_Å": 0.25, "wavenumbers_cm-1": "52i 64 71 80 90 121 128 177 178 193 197 200 208 234 247 264 267 291 306 321 343 352 372 398 433 440 450 474 479 495 530 531 568 604 636 649 653 716 740 749 772 822 835 837 864 866 914 931 953 955 966 974 996 1002 1014 1028 1037 1042 1111 1114 1136 1138 1232 1240 1262 1275 1288 1320 1338 1350 1354 1365 1366 1386 1387 1397 1406 1408 1409 1418 1422 1429 1436 2374 2805 2847 2851 2882 2893 2899 2932 2936 2937 2954 2962 2964 2979 2981 2996 3029 3032 3073", "structure_Å": "Ru1 0.00 0.00 1.93; C2 -3.96 1.37 2.21; H3 -4.49 2.31 2.41; H4 -4.42 0.50 2.69; C5 -2.52 1.44 2.33; C6 -1.73 0.38 2.98; H7 -2.32 -0.52 3.23; H8 -1.22 0.77 3.89; C9 -1.81 2.65 1.95; H10 -0.91 2.89 2.52; H11 -2.49 3.58 1.95; C12 4.69 2.39 2.98; H13 4.81 2.19 4.06; H14 5.56 2.99 2.64; H15 3.79 3.02 2.84; C16 4.58 1.10 2.21; C17 5.76 0.27 2.05; H18 6.72 0.74 2.33; C19 5.70 -1.17 2.16; H20 6.58 -1.69 2.55; C21 4.42 -1.87 2.15; C22 4.34 -3.32 2.29; C23 5.55 -4.02 2.90; H24 6.52 -3.74 2.44; H25 5.63 -3.79 3.99; H26 5.46 -5.11 2.80; C27 3.06 -3.88 2.91; H28 3.04 -4.97 2.81; H29 3.00 -3.63 3.98; H30 2.14 -3.51 2.42; C31 3.22 -1.04 2.17; H32 2.33 -1.46 2.64; C33 3.33 0.40 2.19; H34 2.44 0.95 2.53; Ru(s) 1.53 1.33 0.06; Ru(s) -1.16 1.43 0.18; Ru(s) 0.25 -1.20 0.01; Ru(s) -3.85 1.24 0.04; Ru(s) -2.47 3.66 0.01; Ru(s) 4.31 1.29 0.06; Ru(s) 5.74 -1.10 0.02; Ru(s) 4.32 -3.46 0.08; Ru(s) 2.94 -1.09 0.03"}}, "notes": ["Whatever has over nine atoms other than H is in a wider cell than the rest. Each energy is taken against its own cell's clean slab."], "doubts": ["Some of these results are doubtful; see the notes after them."], "notes_on_the_results": {"doubts": ["Ru(cyclo[C(C(CH3)2)CHCHC(CH3)CHCH])(tmm)* has a ring that lies on the slab, and holds its Ru by only one carbon, so it's well on the way to splitting."]}, "run_times": ["a search for a fragment's poses with the learned potential PET-MAD (134 atoms): 2,609 s on 16 vCPUs (AMD EPYC).", "a search for a step's saddles with the learned potential PET-MAD (134 atoms): 3,353 s on 16 vCPUs (AMD EPYC).", "rev-vdW-DF2 search for a saddle and its ends in our DFT code, with the learned potential PET-MAD choosing the steps (134 atoms): 2,777 s on 16 vCPUs (AMD EPYC).", "rev-vdW-DF2 relaxation of a slab in our DFT code (100 atoms): 82 s on 16 vCPUs (AMD EPYC).", "rev-vdW-DF2 single point on a slab in our DFT code, with a search for lower electronic states, 3 runs (100 to 134 atoms): 47 to 1,737 s each on 16 vCPUs (AMD EPYC).", "r²SCAN+rVV10 single point on a slab in our DFT code, with a search for lower electronic states, 2 runs (100 to 134 atoms): 266 to 533 s each on 16 vCPUs (AMD EPYC).", "optB88-vdW single point on a slab in our DFT code, with a search for lower electronic states, 2 runs (100 to 134 atoms): 78 to 210 s each on 16 vCPUs (AMD EPYC).", "RPBE single point on a slab in our DFT code, with a search for lower electronic states, 2 runs (100 to 134 atoms): 54 to 137 s each on 16 vCPUs (AMD EPYC).", "searches for saddles and their ends with a learned potential, and not DFT (134 atoms): 45 s on one shared H100.", "rev-vdW-DF2 force constants of an adsorbate by finite differences in our DFT code, 6 runs (134 atoms): 1,139 to 2,252 s each on 16 vCPUs (AMD EPYC)."]}